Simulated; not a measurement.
{"material": "amorphous Si₀.₈Al₀.₂O₀.₇₆N₀.₇₆ on Si₃Ge", "family": "amorphous insulators on silicon, germanium and other cubic channels", "design": {"channel": "Si3Ge", "host": "Si", "guest": "Al", "share": 0.2, "nitrogen": 0.5}, "what": "one periodic stack of amorphous Si₀.₈Al₀.₂O₀.₇₆N₀.₇₆ and Si₃Ge(001), with two interfaces", "formula": "Al12Ge24N52O52Si112", "method": "A stack is periodic, with two abrupt interfaces on Si₃Ge(001), and has no native oxide, interlayer, hydrogen or fixed charge. The insulator has just enough extra anions to take the electrons of the faces' cut bonds. The channel is an unstrained, ordered cell of eight atoms, and not a random alloy. The insulator was melted and quenched between the faces by the learned potential PET-MAD, with every mass set to 25 u, under restraints that keep the channel whole, its back bonds free of anions, the anions apart and the film unpolarised. Then r²SCAN relaxed it for up to about eight steps at one k-point, with the channel's inner planes held, and lined up the two sides by the potentials at their atoms. The insulator's edges are medians over 5 cells of the glass alone, which PET-MAD quenched and r²SCAN relaxed. They are from PBE0 with 1/ε∞ of exact exchange, in one snapshot of PET-MAD's zero-point and 300 K vibrations. The channel's edges are HSE06's at r²SCAN's lattice, with the valence edge raised as spin–orbit coupling raises r²SCAN's. The code is our DFT code, but for the channel's lattice and spin–orbit shift and the glass's ε∞, which are VASP's.", "check_against_measurements": {"summary": "This method failed its check, against internal photoemission from one group on 12 channels and photoemission from seven groups on silicon. Between channels, a change in the insulator's conduction edge over the channel's valence edge was 0.68 eV off (root mean square), where 0.5 was allowed and predicting no change gives 0.70. A change of insulator was 0.69 eV off for electrons, against 0.64, and 0.87 for holes, against 0.92. Without silica, both were about twice as far off as predicting no change. Against internal photoemission, the conduction edges of insulators other than silica lay 0.5 eV too low on silicon, on average, and 0.5 eV too high on germanium. Barriers for holes were 0.7 eV too high on average, and Al₂O₃'s and HfO₂'s on silicon 0.9 to 2.3 eV too high. Nine of the alloy channels weren't compared, SiGe among them. The channel's gap, which the barrier for electrons subtracts, is unchecked, as are the density, the permittivity and the bonds.", "properties": {}}, "caveats": ["The potential feels no long-range field, and it sets where the ions near the interface end up, and so the interface's dipole. Melting eight pairs again in r²SCAN moved their mean barriers by up to 0.7 eV, and the standard errors leave that out.", "A stack has a gap if r²SCAN gives it over 0.3 eV at its one k-point. The others are averaged in, and the mean is unsound if they are the majority.", "By our own rule, a cell is partly crystallised if its cations' strongest Bragg peak is over half a perfect crystal's. Glassy ones have 0.15 to 0.4 of it, and some lie between.", "The hybrid's gaps of these glasses can miss those of real films by about 2 eV either way. Silica's is 9.9 eV against a measured 8.9 (Afanas'ev and Stesmans, 2000)."], "against_photoemission": "This very pair wasn't compared. In the check's Si₀.₅₇Hf₀.₄₃O₁.₂₆N₀.₄₉ on Si, the insulator's conduction edge over the channel's valence edge is 0.38 eV above one group's measured value, and the barrier for holes is 0.60 eV above one group's measured value. Nitrogen moves the valence edge, and this design may miss by another amount.", "this_stack": {"electron_barrier_ev": null, "hole_barrier_ev": null, "r2scan_gap_at_one_k_point_ev": 0.186}, "mean_of_all_stacks": {"electron_barrier_ev": null, "hole_barrier_ev": null, "percent_with_a_gap": 0.0}, "partly_crystallised": false, "strongest_bragg_peak_of_the_cations": 0.167, "mean_atom_of_the_channel_faces": {"bonds_to_insulator_anions": 1.812, "bonds_to_insulator_cations": 0.125, "bonds_along_the_face": 0.0, "share_with_under_four_bonds": 0.25}, "largest_force_left_ev_angstrom": 0.068, "quench_ps": 13.8, "structure_from_learned_potential": {"lattice_angstrom": [[10.99, 0.0, 0.0], [0.0, 10.99, 0.0], [0.0, 0.0, 32.651]], "sites_fractional": [["Si", 0.0433, 0.0442, 0.4157], ["Si", 0.2464, 0.266, 0.4298], ["Si", 0.9844, 0.4689, 0.4217], ["Si", 0.2728, 0.7872, 0.4219], ["Si", 0.483, 0.9929, 0.4184], ["Si", 0.7692, 0.2659, 0.4211], ["Si", 0.4777, 0.4619, 0.416], ["Si", 0.749, 0.7624, 0.4198], ["Ge", 0.1247, 0.3673, 0.3791], ["Si", 0.3634, 0.1324, 0.3822], ["Ge", 0.1281, 0.8803, 0.3776], ["Si", 0.3756, 0.6277, 0.3823], ["Ge", 0.6254, 0.3628, 0.3764], ["Si", 0.8762, 0.1242, 0.3796], ["Ge", 0.6142, 0.8714, 0.3763], ["Si", 0.8851, 0.6318, 0.3836], ["Si", 0.9973, 0.247, 0.3362], ["Ge", 0.2543, 0.0056, 0.3355], ["Si", 0.0012, 0.7491, 0.3374], ["Ge", 0.2502, 0.5026, 0.3382], ["Si", 0.4934, 0.2437, 0.3365], ["Ge", 0.7493, 0.9991, 0.3369], ["Si", 0.4942, 0.7428, 0.3359], ["Ge", 0.7537, 0.5052, 0.3385], ["Si", 0.1236, 0.1264, 0.2945], ["Si", 0.3764, 0.3736, 0.2945], ["Si", 0.1236, 0.6264, 0.2945], ["Si", 0.3764, 0.8736, 0.2945], ["Si", 0.6236, 0.1264, 0.2945], ["Si", 0.8764, 0.3736, 0.2945], ["Si", 0.6236, 0.6264, 0.2945], ["Si", 0.8764, 0.8736, 0.2945], ["Si", 0.9986, 0.0014, 0.2534], ["Si", 0.2514, 0.2486, 0.2534], ["Si", 0.9986, 0.5014, 0.2534], ["Si", 0.2514, 0.7486, 0.2534], ["Si", 0.4986, 0.0014, 0.2534], ["Si", 0.7514, 0.2486, 0.2534], ["Si", 0.4986, 0.5014, 0.2534], ["Si", 0.7514, 0.7486, 0.2534], ["Ge", 0.1236, 0.3736, 0.2113], ["Si", 0.3764, 0.1264, 0.2113], ["Ge", 0.1236, 0.8736, 0.2113], ["Si", 0.3764, 0.6264, 0.2113], ["Ge", 0.6236, 0.3736, 0.2113], ["Si", 0.8764, 0.1264, 0.2113], ["Ge", 0.6236, 0.8736, 0.2113], ["Si", 0.8764, 0.6264, 0.2113], ["Si", 0.9986, 0.2486, 0.1683], ["Ge", 0.2514, 0.0014, 0.1683], ["Si", 0.9986, 0.7486, 0.1683], ["Ge", 0.2514, 0.5014, 0.1683], ["Si", 0.4986, 0.2486, 0.1683], ["Ge", 0.7514, 0.0014, 0.1683], ["Si", 0.4986, 0.7486, 0.1683], ["Ge", 0.7514, 0.5014, 0.1683], ["Si", 0.1236, 0.1264, 0.1262], ["Si", 0.3764, 0.3736, 0.1262], ["Si", 0.1236, 0.6264, 0.1262], ["Si", 0.3764, 0.8736, 0.1262], ["Si", 0.6236, 0.1264, 0.1262], ["Si", 0.8764, 0.3736, 0.1262], ["Si", 0.6236, 0.6264, 0.1262], ["Si", 0.8764, 0.8736, 0.1262], ["Si", 0.9945, 0.0086, 0.0843], ["Si", 0.2432, 0.2513, 0.0812], ["Si", 0.0075, 0.492, 0.0834], ["Si", 0.2371, 0.7575, 0.0857], ["Si", 0.4957, 0.005, 0.0877], ["Si", 0.7447, 0.2626, 0.0859], ["Si", 0.4927, 0.5107, 0.0856], ["Si", 0.7518, 0.7459, 0.0828], ["Ge", 0.1134, 0.3656, 0.0312], ["Si", 0.3794, 0.1258, 0.0436], ["Ge", 0.1226, 0.8896, 0.0407], ["Si", 0.3551, 0.6272, 0.0459], ["Ge", 0.6236, 0.394, 0.0432], ["Si", 0.8726, 0.1448, 0.0456], ["Ge", 0.6169, 0.8828, 0.045], ["Si", 0.882, 0.6127, 0.0427], ["Si", 0.9583, 0.2362, 0.9854], ["Ge", 0.3065, 0.9608, 0.9994], ["Si", 0.0016, 0.7462, 0.0037], ["Ge", 0.2901, 0.4751, 0.9911], ["Si", 0.5005, 0.2604, 0.0047], ["Ge", 0.7074, 0.0579, 0.0072], ["Si", 0.4632, 0.7729, 0.0099], ["Ge", 0.7766, 0.4757, 0.9905], ["O", 0.0429, 0.4624, 0.4681], ["O", 0.0962, 0.9444, 0.5548], ["N", 0.6464, 0.3516, 0.5485], ["O", 0.5015, 0.9025, 0.7241], ["O", 0.9766, 0.0987, 0.8544], ["Si", 0.2609, 0.2959, 0.8594], ["N", 0.1175, 0.9435, 0.7077], ["N", 0.841, 0.7498, 0.8144], ["O", 0.7456, 0.2392, 0.8368], ["N", 0.2763, 0.0193, 0.9466], ["Si", 0.5407, 0.7609, 0.5333], ["N", 0.9419, 0.3206, 0.6779], ["O", 0.9773, 0.5151, 0.5708], ["Si", 0.9572, 0.3709, 0.577], ["Si", 0.3625, 0.5106, 0.8172], ["O", 0.0409, 0.8628, 0.8301], ["O", 0.0584, 0.3104, 0.607], ["O", 0.5771, 0.0559, 0.4501], ["N", 0.149, 0.2413, 0.8908], ["Si", 0.7945, 0.9804, 0.7401], ["N", 0.1652, 0.9943, 0.884], ["Al", 0.6464, 0.5068, 0.5696], ["N", 0.224, 0.4125, 0.8252], ["N", 0.6123, 0.1775, 0.9793], ["Si", 0.9551, 0.8285, 0.7914], ["Al", 0.8451, 0.6972, 0.7202], ["N", 0.4135, 0.3642, 0.9787], ["N", 0.5347, 0.4854, 0.465], ["O", 0.3812, 0.3317, 0.8872], ["Si", 0.2263, 0.005, 0.5665], ["Si", 0.8328, 0.3568, 0.8494], ["Si", 0.0761, 0.4292, 0.8046], ["N", 0.5909, 0.7569, 0.6638], ["Si", 0.9576, 0.313, 0.731], ["Si", 0.408, 0.4201, 0.4855], ["N", 0.7683, 0.5047, 0.8445], ["Si", 0.6996, 0.2514, 0.9404], ["O", 0.606, 0.452, 0.7532], ["N", 0.6098, 0.3487, 0.9141], ["O", 0.6773, 0.6691, 0.449], ["N", 0.2539, 0.1589, 0.567], ["Si", 0.7747, 0.0338, 0.6534], ["O", 0.8151, 0.5787, 0.7649], ["Si", 0.2561, 0.2616, 0.5282], ["Si", 0.6154, 0.5989, 0.671], ["Si", 0.7402, 0.4749, 0.7376], ["Si", 0.9409, 0.8364, 0.6324], ["N", 0.2698, 0.1707, 0.7366], ["Al", 0.2496, 0.653, 0.5099], ["N", 0.1992, 0.3728, 0.6795], ["N", 0.2792, 0.7643, 0.9144], ["O", 0.3978, 0.7449, 0.5142], ["Si", 0.0782, 0.7869, 0.7103], ["N", 0.2149, 0.7664, 0.4702], ["Si", 0.153, 0.1077, 0.9246], ["N", 0.3154, 0.1749, 0.8308], ["O", 0.1359, 0.5734, 0.6276], ["O", 0.8033, 0.0167, 0.5081], ["O", 0.8338, 0.0532, 0.6994], ["O", 0.9501, 0.8164, 0.5109], ["O", 0.7997, 0.0071, 0.9676], ["N", 0.0427, 0.1457, 0.957], ["O", 0.1224, 0.1515, 0.6618], ["Al", 0.5618, 0.8639, 0.8826], ["O", 0.0379, 0.9449, 0.6334], ["O", 0.0072, 0.9986, 0.462], ["N", 0.5105, 0.4601, 0.8351], ["Si", 0.8145, 0.2872, 0.6461], ["O", 0.3093, 0.9589, 0.5264], ["Si", 0.7519, 0.8057, 0.8516], ["Si", 0.5283, 0.9862, 0.7626], ["Si", 0.3475, 0.141, 0.6122], ["O", 0.8095, 0.9034, 0.6326], ["N", 0.6108, 0.5797, 0.6177], ["Si", 0.0832, 0.2933, 0.6557], ["Si", 0.5225, 0.2687, 0.5551], ["N", 0.6205, 0.8205, 0.9331], ["O", 0.8937, 0.3105, 0.8933], ["N", 0.4971, 0.1708, 0.5927], ["O", 0.7397, 0.1399, 0.9092], ["Al", 0.7794, 0.8739, 0.9431], ["N", 0.1456, 0.0397, 0.7925], ["Si", 0.279, 0.1161, 0.7824], ["Si", 0.6118, 0.6676, 0.9422], ["N", 0.2684, 0.9985, 0.6194], ["O", 0.7981, 0.8775, 0.45], ["N", 0.18, 0.2467, 0.4793], ["Si", 0.0641, 0.6203, 0.5884], ["Si", 0.328, 0.8611, 0.4901], ["Al", 0.5527, 0.1819, 0.6493], ["N", 0.3667, 0.3646, 0.4374], ["Si", 0.6961, 0.1111, 0.8629], ["O", 0.5907, 0.8594, 0.5015], ["N", 0.5155, 0.5862, 0.9081], ["O", 0.0524, 0.4079, 0.7541], ["O", 0.8186, 0.3509, 0.7444], ["Si", 0.0646, 0.3502, 0.5009], ["O", 0.3114, 0.5163, 0.5009], ["Si", 0.8829, 0.6709, 0.9291], ["Si", 0.281, 0.916, 0.9061], ["O", 0.0061, 0.5609, 0.8145], ["Si", 0.6548, 0.5659, 0.484], ["N", 0.3784, 0.8982, 0.4418], ["O", 0.1179, 0.6698, 0.9861], ["Al", 0.1858, 0.5402, 0.6759], ["Si", 0.4268, 0.0734, 0.8423], ["Si", 0.3135, 0.2701, 0.7006], ["Si", 0.0839, 0.0016, 0.8401], ["Si", 0.043, 0.8065, 0.5495], ["Si", 0.0067, 0.24, 0.8696], ["Al", 0.5372, 0.3139, 0.8637], ["N", 0.903, 0.7795, 0.9659], ["O", 0.1766, 0.6841, 0.6984], ["O", 0.5341, 0.6606, 0.985], ["N", 0.9778, 0.3299, 0.8269], ["N", 0.4076, 0.3056, 0.5224], ["Si", 0.0555, 0.0404, 0.7492], ["Si", 0.5756, 0.7309, 0.6138], ["Si", 0.8617, 0.5944, 0.8132], ["N", 0.7518, 0.5892, 0.9446], ["Si", 0.4654, 0.4808, 0.7374], ["O", 0.1617, 0.3746, 0.5388], ["Si", 0.3587, 0.6331, 0.902], ["O", 0.8755, 0.3701, 0.4205], ["Si", 0.1496, 0.0082, 0.6574], ["N", 0.6178, 0.7239, 0.8509], ["N", 0.6223, 0.0235, 0.6638], ["N", 0.6134, 0.6229, 0.5306], ["Si", 0.8989, 0.9299, 0.4855], ["N", 0.4173, 0.012, 0.7933], ["N", 0.935, 0.3127, 0.5282], ["N", 0.9192, 0.9679, 0.7688], ["O", 0.6677, 0.0301, 0.7639], ["N", 0.5277, 0.8208, 0.5796], ["O", 0.4231, 0.3499, 0.7197], ["N", 0.6963, 0.9518, 0.8562], ["N", 0.5488, 0.1489, 0.8553], ["O", 0.008, 0.6113, 0.9135], ["O", 0.953, 0.7607, 0.6764], ["O", 0.002, 0.1757, 0.7405], ["N", 0.2832, 0.5348, 0.9358], ["Al", 0.6718, 0.9759, 0.4822], ["N", 0.3846, 0.2016, 0.6586], ["N", 0.7481, 0.5716, 0.6956], ["O", 0.4141, 0.9463, 0.8755], ["Al", 0.4599, 0.4176, 0.9282], ["O", 0.8328, 0.7785, 0.8949], ["N", 0.9692, 0.7485, 0.5924], ["Al", 0.7753, 0.3355, 0.5094], ["O", 0.8267, 0.1465, 0.6276], ["O", 0.8313, 0.3716, 0.6052], ["Si", 0.604, 0.5665, 0.8569], ["O", 0.332, 0.6146, 0.8533], ["N", 0.3712, 0.5489, 0.7686], ["O", 0.7744, 0.4853, 0.4903], ["O", 0.4927, 0.5543, 0.6935], ["Al", 0.1527, 0.6483, 0.935], ["O", 0.7369, 0.2399, 0.4681], ["N", 0.8261, 0.3195, 0.9697], ["O", 0.6732, 0.2878, 0.6613], ["N", 0.989, 0.7445, 0.7497], ["N", 0.1441, 0.6888, 0.5497], ["Si", 0.6059, 0.8876, 0.6881], ["O", 0.7383, 0.8485, 0.7196]]}, "structure_after_r2scan": {"lattice_angstrom": [[10.99, 0.0, 0.0], [0.0, 10.99, 0.0], [0.0, 0.0, 32.651]], "sites_fractional": [["Si", 0.0107, 0.0034, 0.4104], ["Si", 0.2537, 0.2668, 0.4295], ["Si", 0.9867, 0.4667, 0.4226], ["Si", 0.2791, 0.7788, 0.4225], ["Si", 0.486, 0.9894, 0.4197], ["Si", 0.7702, 0.2661, 0.4215], ["Si", 0.481, 0.4631, 0.417], ["Si", 0.7503, 0.7573, 0.4202], ["Ge", 0.1268, 0.3677, 0.3797], ["Si", 0.3693, 0.1308, 0.3839], ["Ge", 0.1376, 0.8688, 0.3764], ["Si", 0.3802, 0.6255, 0.3824], ["Ge", 0.6261, 0.3632, 0.3772], ["Si", 0.8724, 0.1273, 0.3779], ["Ge", 0.6157, 0.8684, 0.3775], ["Si", 0.889, 0.631, 0.3846], ["Si", 0.0003, 0.2488, 0.3358], ["Ge", 0.2573, 0.0093, 0.3357], ["Si", 0.9996, 0.7472, 0.3365], ["Ge", 0.2521, 0.5027, 0.3378], ["Si", 0.4942, 0.244, 0.3366], ["Ge", 0.7477, 0.9961, 0.3362], ["Si", 0.4952, 0.7431, 0.3355], ["Ge", 0.7553, 0.5058, 0.3388], ["Si", 0.1236, 0.1264, 0.2945], ["Si", 0.3764, 0.3736, 0.2945], ["Si", 0.1236, 0.6264, 0.2945], ["Si", 0.3764, 0.8736, 0.2945], ["Si", 0.6236, 0.1264, 0.2945], ["Si", 0.8764, 0.3736, 0.2945], ["Si", 0.6236, 0.6264, 0.2945], ["Si", 0.8764, 0.8736, 0.2945], ["Si", 0.9986, 0.0014, 0.2534], ["Si", 0.2514, 0.2486, 0.2534], ["Si", 0.9986, 0.5014, 0.2534], ["Si", 0.2514, 0.7486, 0.2534], ["Si", 0.4986, 0.0014, 0.2534], ["Si", 0.7514, 0.2486, 0.2534], ["Si", 0.4986, 0.5014, 0.2534], ["Si", 0.7514, 0.7486, 0.2534], ["Ge", 0.1236, 0.3736, 0.2113], ["Si", 0.3764, 0.1264, 0.2113], ["Ge", 0.1236, 0.8736, 0.2113], ["Si", 0.3764, 0.6264, 0.2113], ["Ge", 0.6236, 0.3736, 0.2113], ["Si", 0.8764, 0.1264, 0.2113], ["Ge", 0.6236, 0.8736, 0.2113], ["Si", 0.8764, 0.6264, 0.2113], ["Si", 0.9986, 0.2486, 0.1683], ["Ge", 0.2514, 0.0014, 0.1683], ["Si", 0.9986, 0.7486, 0.1683], ["Ge", 0.2514, 0.5014, 0.1683], ["Si", 0.4986, 0.2486, 0.1683], ["Ge", 0.7514, 0.0014, 0.1683], ["Si", 0.4986, 0.7486, 0.1683], ["Ge", 0.7514, 0.5014, 0.1683], ["Si", 0.1236, 0.1264, 0.1262], ["Si", 0.3764, 0.3736, 0.1262], ["Si", 0.1236, 0.6264, 0.1262], ["Si", 0.3764, 0.8736, 0.1262], ["Si", 0.6236, 0.1264, 0.1262], ["Si", 0.8764, 0.3736, 0.1262], ["Si", 0.6236, 0.6264, 0.1262], ["Si", 0.8764, 0.8736, 0.1262], ["Si", 0.9977, 0.0066, 0.0846], ["Si", 0.2447, 0.2486, 0.0814], ["Si", 0.0066, 0.4904, 0.0835], ["Si", 0.2361, 0.7556, 0.0855], ["Si", 0.4986, 0.0029, 0.0877], ["Si", 0.7469, 0.2607, 0.0859], ["Si", 0.4929, 0.509, 0.0855], ["Si", 0.753, 0.7449, 0.0831], ["Ge", 0.114, 0.3612, 0.0319], ["Si", 0.3786, 0.1208, 0.0442], ["Ge", 0.1227, 0.8878, 0.0398], ["Si", 0.3563, 0.6259, 0.0462], ["Ge", 0.6266, 0.3929, 0.0436], ["Si", 0.8757, 0.1416, 0.0464], ["Ge", 0.6181, 0.8786, 0.0448], ["Si", 0.8825, 0.6119, 0.0435], ["Si", 0.96, 0.2284, 0.9852], ["Ge", 0.3091, 0.9568, 0.9995], ["Si", 0.0049, 0.7403, 0.004], ["Ge", 0.2931, 0.4706, 0.9923], ["Si", 0.5021, 0.2542, 0.0062], ["Ge", 0.7119, 0.0515, 0.0075], ["Si", 0.4658, 0.7685, 0.0092], ["Ge", 0.7794, 0.4711, 0.9914], ["O", 0.0488, 0.4565, 0.4686], ["O", 0.0994, 0.9337, 0.5544], ["N", 0.649, 0.3432, 0.5481], ["O", 0.5046, 0.8911, 0.7244], ["O", 0.978, 0.0862, 0.855], ["Si", 0.2613, 0.285, 0.8595], ["N", 0.1203, 0.9296, 0.7075], ["N", 0.8422, 0.7382, 0.8144], ["O", 0.7468, 0.2278, 0.838], ["N", 0.2791, 0.0104, 0.9463], ["Si", 0.5462, 0.7544, 0.5345], ["N", 0.9454, 0.3068, 0.6776], ["O", 0.9827, 0.503, 0.5723], ["Si", 0.9627, 0.3583, 0.577], ["Si", 0.3643, 0.499, 0.8174], ["O", 0.042, 0.8498, 0.8304], ["O", 0.0637, 0.2965, 0.6068], ["O", 0.5772, 0.0516, 0.4527], ["N", 0.1493, 0.23, 0.8912], ["Si", 0.7992, 0.9672, 0.7398], ["N", 0.1656, 0.9824, 0.8844], ["Al", 0.648, 0.4978, 0.5696], ["N", 0.225, 0.4016, 0.8256], ["N", 0.617, 0.1736, 0.9816], ["Si", 0.9578, 0.8157, 0.7912], ["Al", 0.8481, 0.684, 0.7197], ["N", 0.4151, 0.3583, 0.9806], ["N", 0.5414, 0.48, 0.4658], ["O", 0.3805, 0.3211, 0.8882], ["Si", 0.2293, 0.9942, 0.5665], ["Si", 0.8342, 0.3457, 0.85], ["Si", 0.0772, 0.4178, 0.8045], ["N", 0.5901, 0.7431, 0.6647], ["Si", 0.9598, 0.3, 0.7308], ["Si", 0.4162, 0.4131, 0.4868], ["N", 0.7698, 0.494, 0.8455], ["Si", 0.7004, 0.2449, 0.9408], ["O", 0.609, 0.4375, 0.7537], ["N", 0.6078, 0.3401, 0.9153], ["O", 0.6823, 0.6638, 0.45], ["N", 0.2586, 0.1477, 0.5664], ["Si", 0.7777, 0.0192, 0.6531], ["O", 0.8175, 0.5644, 0.7655], ["Si", 0.2612, 0.2495, 0.5272], ["Si", 0.617, 0.5849, 0.6713], ["Si", 0.7428, 0.4618, 0.7378], ["Si", 0.9443, 0.8232, 0.6323], ["N", 0.2689, 0.1543, 0.7363], ["Al", 0.2579, 0.6436, 0.5105], ["N", 0.2026, 0.3593, 0.6796], ["N", 0.2822, 0.7544, 0.9151], ["O", 0.4044, 0.7377, 0.5146], ["Si", 0.081, 0.7728, 0.7102], ["N", 0.2218, 0.7554, 0.4704], ["Si", 0.1548, 0.0968, 0.9245], ["N", 0.3168, 0.1647, 0.8311], ["O", 0.148, 0.5629, 0.6267], ["O", 0.8083, 0.0099, 0.5097], ["O", 0.8385, 0.0382, 0.6988], ["O", 0.9547, 0.8076, 0.5103], ["O", 0.8029, 0.9983, 0.968], ["N", 0.0476, 0.1365, 0.9585], ["O", 0.1256, 0.1382, 0.662], ["Al", 0.5644, 0.8537, 0.8832], ["O", 0.0401, 0.9326, 0.6333], ["O", 0.0057, 0.9909, 0.4597], ["N", 0.5121, 0.4494, 0.836], ["Si", 0.819, 0.2722, 0.6457], ["O", 0.3127, 0.9494, 0.5264], ["Si", 0.7543, 0.7956, 0.8515], ["Si", 0.5323, 0.9759, 0.7624], ["Si", 0.3518, 0.1293, 0.612], ["O", 0.8121, 0.8882, 0.6325], ["N", 0.6111, 0.5677, 0.6179], ["Si", 0.0874, 0.2799, 0.6555], ["Si", 0.5273, 0.2567, 0.5548], ["N", 0.6212, 0.812, 0.9344], ["O", 0.895, 0.2978, 0.8939], ["N", 0.5015, 0.1603, 0.5927], ["O", 0.738, 0.131, 0.9106], ["Al", 0.7817, 0.8651, 0.9433], ["N", 0.1485, 0.0268, 0.793], ["Si", 0.2817, 0.103, 0.7827], ["Si", 0.6127, 0.6585, 0.9428], ["N", 0.27, 0.9883, 0.6191], ["O", 0.7998, 0.8737, 0.4504], ["N", 0.1841, 0.2393, 0.478], ["Si", 0.0714, 0.6087, 0.5883], ["Si", 0.3336, 0.8522, 0.4902], ["Al", 0.5569, 0.1688, 0.6495], ["N", 0.3681, 0.3693, 0.4382], ["Si", 0.6964, 0.101, 0.864], ["O", 0.5967, 0.8545, 0.5033], ["N", 0.5166, 0.5766, 0.909], ["O", 0.0537, 0.3952, 0.7543], ["O", 0.8208, 0.3374, 0.7441], ["Si", 0.0703, 0.3417, 0.5007], ["O", 0.3259, 0.5076, 0.5069], ["Si", 0.8855, 0.6631, 0.9296], ["Si", 0.2835, 0.9059, 0.906], ["O", 0.0076, 0.5491, 0.8149], ["Si", 0.661, 0.5603, 0.485], ["N", 0.3812, 0.8923, 0.4419], ["O", 0.1224, 0.6649, 0.9869], ["Al", 0.1909, 0.5265, 0.6756], ["Si", 0.429, 0.064, 0.8424], ["Si", 0.3154, 0.2552, 0.7008], ["Si", 0.0851, 0.9888, 0.8401], ["Si", 0.0475, 0.7951, 0.5494], ["Si", 0.0077, 0.2281, 0.8694], ["Al", 0.5365, 0.304, 0.8646], ["N", 0.9069, 0.7728, 0.9659], ["O", 0.1789, 0.6691, 0.6988], ["O", 0.5359, 0.652, 0.9858], ["N", 0.9786, 0.3193, 0.8274], ["N", 0.4136, 0.2908, 0.5211], ["Si", 0.0613, 0.0285, 0.7489], ["Si", 0.5739, 0.7185, 0.6147], ["Si", 0.8633, 0.5825, 0.8135], ["N", 0.7538, 0.5818, 0.9457], ["Si", 0.4683, 0.4653, 0.7378], ["O", 0.1682, 0.3632, 0.5385], ["Si", 0.3606, 0.6232, 0.902], ["O", 0.8766, 0.3694, 0.4219], ["Si", 0.152, 0.995, 0.6575], ["N", 0.6207, 0.7134, 0.8522], ["N", 0.6257, 0.0101, 0.664], ["N", 0.6207, 0.6175, 0.5315], ["Si", 0.9007, 0.9219, 0.4865], ["N", 0.4218, 0.0044, 0.7934], ["N", 0.9411, 0.304, 0.5278], ["N", 0.9235, 0.9554, 0.7687], ["O", 0.6725, 0.0171, 0.7634], ["N", 0.5287, 0.8117, 0.5811], ["O", 0.4239, 0.3332, 0.7219], ["N", 0.6979, 0.9418, 0.8571], ["N", 0.5489, 0.1389, 0.8575], ["O", 0.0105, 0.6013, 0.9152], ["O", 0.9567, 0.746, 0.676], ["O", 0.004, 0.1632, 0.7411], ["N", 0.2859, 0.5252, 0.9365], ["Al", 0.675, 0.972, 0.4837], ["N", 0.3884, 0.1897, 0.6585], ["N", 0.75, 0.5591, 0.6961], ["O", 0.4157, 0.9354, 0.8755], ["Al", 0.4569, 0.4098, 0.9288], ["O", 0.834, 0.7694, 0.8954], ["N", 0.9748, 0.7363, 0.5922], ["Al", 0.7807, 0.329, 0.5097], ["O", 0.8305, 0.1314, 0.6272], ["O", 0.8364, 0.3559, 0.6047], ["Si", 0.6061, 0.5561, 0.8574], ["O", 0.3342, 0.6032, 0.8536], ["N", 0.3759, 0.5373, 0.769], ["O", 0.7803, 0.4794, 0.4915], ["O", 0.4952, 0.5357, 0.6933], ["Al", 0.1557, 0.6401, 0.9357], ["O", 0.7414, 0.2335, 0.4683], ["N", 0.8271, 0.3118, 0.9709], ["O", 0.678, 0.2739, 0.6612], ["N", 0.9907, 0.731, 0.7495], ["N", 0.149, 0.6781, 0.5493], ["Si", 0.6086, 0.8745, 0.6886], ["O", 0.7411, 0.835, 0.7195]]}, "definitions": "The barrier for holes is the channel's valence edge less the insulator's, and that for electrons is the insulator's conduction edge less the channel's. By our own rule, the glass's valence edge passes over one filled level for every 20 anions, which in oxides usually puts it 0.2 to 0.7 eV under the highest, and with nitrogen can put it further. Its conduction edge passes over up to as many empty levels that are spread over fewer than ten atoms.", "notes_on_the_results": {"why_null": "Most of this design's stacks have no gap, so charge can cross their interfaces and pin the line-up. The mean barriers are left null, as are those of each stack with no gap."}, "run_times": ["r²SCAN and HSE06 on the channel's crystal in our DFT code (8 atoms): 120 s on 16 vCPUs (Intel Xeon).", "melt, quench and vibrations of the glass with PET-MAD, 6 runs (126 atoms): 1,090 to 1,171 s each on 4 vCPUs (Intel Xeon).", "r²SCAN relaxation of the glass in our DFT code, 5 runs (126 atoms): 115 to 308 s each on 16 vCPUs (AMD EPYC, Intel Xeon).", "levels of the glass in our DFT code, once with HSE06 and twice with dielectric-dependent PBE0, 5 runs (126 atoms): 149 to 231 s each on 16 vCPUs (AMD EPYC).", "r²SCAN relaxation of the glass in our DFT code, with no result: 765 s on 16 vCPUs (Intel Xeon).", "melt and quench of the insulator on the channel with PET-MAD, 10 runs (252 atoms): 1,099 to 1,524 s each on 16 vCPUs (AMD EPYC).", "r²SCAN relaxation of the stack in our DFT code, 10 runs (252 atoms): 132 to 512 s each on 16 vCPUs (AMD EPYC, Intel Xeon)."]}